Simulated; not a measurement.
{"formula": "Ta2AlC", "space_group": "P6_3/mmc", "property": "Raman spectrum", "method": {"name": "harmonic modes at Γ, from force constants by perturbation theory in r²SCAN", "program": "The DFT code, with our own scripts for the modes and their symmetries", "known_error": "In our tests on 8 metals, half of 23 measured Raman lines were met within 2.1%, but three were 13 to 15% off."}, "notes": ["The lines' areas aren't calculated.", "The k-points can move a metal's low modes far: in our tests a denser mesh raised one by half in one metal, and made a large imaginary one real in another.", "The values leave out spin–orbit coupling."], "caution": "Some of these results are doubtful; see the notes after them.", "structure": {"cell": {"a": 3.075, "c": 13.932}, "sites": [["Ta", "4f", "1/3", "2/3", 0.5904], ["Al", "2c", "1/3", "2/3", 0.25], ["C", "2a", 0, 0, 0]], "relaxed_in": "r²SCAN", "starting_structure": "a calculated one from the Materials Project"}, "values": {"lines_allowed_by_symmetry": 4, "strongest_line_cm-1": null, "strongest_line_percent_of_area": null, "strongest_line_efficiency_1e-9_per_cm_per_sr": null, "total_efficiency_1e-9_per_cm_per_sr": null, "lines": [{"frequency_cm-1": 114, "symmetry": "E2g", "kinetic_energy_and_motion": "Ta 89%"}, {"frequency_cm-1": 132, "symmetry": "E1g", "kinetic_energy_and_motion": "Ta 100%"}, {"frequency_cm-1": 193, "symmetry": "E2g", "kinetic_energy_and_motion": "Al 89%"}, {"frequency_cm-1": 200, "symmetry": "A1g", "kinetic_energy_and_motion": "Ta 100%"}], "optical_modes_by_where_symmetry_allows_them": {"Raman": "A1g + E1g + 2E2g", "infrared": "2A2u + 2E1u", "neither Raman nor infrared": "2B1g + 2B2u + 2E2u"}}, "ground_state": {"method": "r²SCAN", "program": "dft", "energy_above_hull_meV_per_atom": 5, "magnetic_order": "none"}, "notes_on_the_results": {"notes": ["In r²SCAN the crystal has no gap, so any laser would be in resonance.", "A separate calculation of its harmonic spectrum, by frozen waves, found no imaginary mode at its own wavevectors."]}, "run_times": {"this_property": ["r²SCAN DFPT Γ-point phonons with their ground state (8 atoms, 1,024 k-points): 1.9 min on 16 vCPUs (AMD EPYC)."]}}